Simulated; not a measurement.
{"formula": "ScPdAu", "space_group": "I4mm", "property": "Mössbauer parameters", "of": {"nucleus": "197Au"}, "method": {"name": "r²SCAN", "program": "dft", "known_error": "Those of linear gold(I) were 11 to 38% too small, and those of square-planar gold(III) up to 1.9 mm/s off, most of all where the measured one is near zero."}, "notes": ["Spin–orbit coupling is left out, which can move the gradients at and beside Au. In our tests it moved some heavy elements' by next to nothing, and Bi's in Bi₂Se₃ by over half.", "The line was fitted to shifts from −1.47 to +2.45 mm/s, so one outside that range may be further off."], "values": {"sites": {"Au": {"isomer_shift_mm_per_s": null, "quadrupole_splitting_mm_per_s": -1.91, "Vzz_1e21_V_per_m2": -18.0, "asymmetry": 0, "Vzz_axis": "along c (along its bonds to Pd and Sc)"}}}, "structure": {"cell": {"a": 3.465, "c": 8.779}, "sites": [["Sc", "2a", 0, 0, 0], ["Pd", "2a", 0, 0, 0.3436], ["Au", "2a", 0, 0, 0.6679]], "relaxed_in": "r²SCAN", "starting_structure": "a calculated one from the Alexandria database"}, "ground_state": {"method": "r²SCAN", "program": "dft", "energy_above_hull_meV_per_atom": 21, "magnetic_order": "none"}, "notes_on_the_results": {"notes": ["The parameters are for atoms at rest. Velocities are for the γ ray of 77.3 keV. The splitting has the sign of eQVzz, for the ground level's tabulated quadrupole moment Q of +547 mb (Stone, IAEA, INDC(NDS)-0833, 2021).", "At Au the isomer shift comes out as +4.84 mm/s.", "By Löwdin's projections in the DFT code, Au's d orbitals hold 9.65 electrons, and dxy + dx²−y² − (dxz + dyz)/2 − dz² is +0.02, with z along the axis of Vzz. These counts move charge from anions to cations, so they compare only between sites with like neighbours, and to about 0.03 electron. A positive imbalance makes Vzz more positive, but uneven p orbitals, which aren't counted, often outweigh it.", "The isomer shift is against a source in Pt, from the density at the nucleus by a straight line that is fitted to the measured shifts of 12 sites. It misses those by nearly a fifth of their range, so the shift isn't given as a value."]}, "run_times": {"this_property": ["r²SCAN single point with electric field gradients (3 atoms, 19,773 k-points): 94 s on 4 vCPUs (Intel Xeon).", "r²SCAN single point with electric field gradients on a coarser k-mesh as a check (3 atoms, 7,776 k-points): 36 s on 4 vCPUs (Intel Xeon).", "r²SCAN single point (3 atoms, 4,000 k-points): 28 s on 4 vCPUs (AMD EPYC).", "Together these used 11 vCPU-minutes."]}}